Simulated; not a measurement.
{"formula": "EuPd2Si2", "space_group": "I4/mmm", "property": "relaxed structure and ground state", "method": {"name": "B3LYP", "program": "dft", "in_general": "The crystal is relaxed with density functional theory in a plane-wave PAW code, using B3LYP, a hybrid functional that was fitted to molecules, with a fifth of exact exchange, with spin. DFT starts from a learned potential's guess (PET-MAD or PET-OMat) where that lies near the starting structure, and from the starting structure too where the guess goes far. A few collinear magnetic orders are tried wherever a moment survives, and the relaxation keeps the starting symmetry unless such an order lowers it. All this is at 0 K, for perfectly ordered crystals, without zero-point energy, spin–orbit coupling, a Hubbard U or long-range dispersion forces. Here r²SCAN relaxes each crystal first and searches its magnetic orders. B3LYP then relaxes it again on a coarser k-mesh, and its energy is corrected to the usual mesh by the change that r²SCAN shows between the two. In HSE06, where we tested it, that leaves an error of about 2 meV per atom in an insulator, and up to 20 in a metal. Where both functionals give a crystal no moments and a gap of over 0.15 eV, and r²SCAN shows that the coarser mesh displaces its structure, that is corrected in the same way."}, "notes": ["Eu's 4f electrons are in the valence. Functionals often place such levels poorly, and we haven't tested B3LYP on them.", "B3LYP began from r²SCAN's result, and ran on a coarser k-mesh. Its energy is corrected to the usual mesh by the change that r²SCAN shows between the two, which in a metal leaves it uncertain by 5 to 20 meV per atom."], "structure": {"cell": {"a": 4.364, "c": 9.927}, "sites": [["Eu", "2a", 0, 0, 0], ["Pd", "4d", 0, 0.5, 0.25], ["Si", "4e", 0, 0, 0.3755]], "relaxed_in": "B3LYP", "starting_structure": "a calculated one from the Materials Project", "before_relaxation": {"space_group": "I4/mmm", "cell": {"a": 4.237, "c": 9.953}, "sites": [["Eu", "2a", 0, 0, 0], ["Pd", "4d", 0, 0.5, 0.25], ["Si", "4e", 0, 0, 0.3785]]}}, "values": {"volume_Å3_per_atom": 18.9, "density_g_per_cm3": 7.4, "formation_energy_eV_per_atom": -0.729, "band_gap_eV": 0.0, "magnetic_order": "antiferromagnetic", "net_spin_moment_μB_per_formula_unit": 0.0, "largest_atomic_spin_moment_μB": 6.89}, "notes_on_the_results": {"notes": ["Relaxed EuPd₂Si₂: space group I4/mmm, 5 atoms in the primitive cell, 18.90 Å³ per atom, 7.40 g/cm³", "Neighbours: Eu has 8 Pd at 3.30 Å and 8 Si at 3.32 Å [2 more Si at 3.73 Å]. Pd has 4 Si at 2.51 Å, 4 Pd at 3.09 Å and 4 Eu at 3.30 Å. Si has 1 Si at 2.47 Å, 4 Pd at 2.51 Å and 4 Eu at 3.32 Å [1 more Eu at 3.73 Å].", "Formation energy: −0.729 eV per atom, from distorted bcc Eu (space group Cmme, antiferromagnetic in the lowest state that our search found in B3LYP), fcc Pd (space group Fm-3m, ferromagnetic in the lowest state that our search found in B3LYP, unlike the real metal) and Si (space group Fd-3m).", "Magnetism: undecided, since B3LYP can't rank its best parallel and opposed orders. The results here are for the one that is antiferromagnetic, with no net moment. Spins are parallel out to 4.36 Å, and opposed in all of the Eu–Eu pairs at 5.84 Å and in none at 6.17 Å. The spins form alternating (001) layers, 5.0 Å apart. The moments within atomic spheres, whose radii are about 0.4 of each atom's shortest bond and so grow with it, are Eu ±6.88 μB. r²SCAN searched the magnetic orders from four collinear starts, and its best with opposed spins was then relaxed in B3LYP, as were parallel spins. In B3LYP it lies 13.6 meV per Eu below them, give or take 100 on these k-meshes, which is too little to rank them. The order that can't be ranked against this one has a net moment. In r²SCAN itself, the best order with opposed spins lies 19.6 meV per Eu below parallel spins.", "r²SCAN had relaxed the crystal to 17.78 Å³ per atom.", "Band gap (B3LYP): none, so it is a metal."]}, "run_times": {"this_calculation": ["r²SCAN single point, 12 runs (spin-polarised): from 6 s (5 atoms, 6×6×6 k-mesh) to 29 s (10 atoms, 486 k-points) on 4 vCPUs (AMD EPYC), summing to 2.6 min.", "r²SCAN single point, 2 runs (10 atoms, spin-polarised): 10 s (256 k-points, light settings) and 23 s (486 k-points) on 16 vCPUs (AMD EPYC).", "r²SCAN relaxation, 2 runs (spin-polarised): 8 s (5 atoms, 512 k-points, 4 steps) and 13 s (10 atoms, 486 k-points, 5 steps) on 16 vCPUs (AMD EPYC).", "B3LYP single point, 4 runs (spin-polarised): from 50 s (5 atoms, 6×6×6 k-mesh) to 2.5 min (10 atoms, 108 k-points) on 16 vCPUs (AMD EPYC), summing to 6.9 min.", "PBEsol+U single point, 4 runs (spin-polarised): from 3 s (5 atoms, 32 k-points) to 6 s (10 atoms, 16 k-points) on 4 vCPUs (AMD EPYC), summing to 19 s.", "PBEsol+U search for the lowest filling of the orbitals, 2 runs (spin-polarised, light settings): 4 s (5 atoms, 32 k-points) and 8 s (10 atoms, 16 k-points) on 4 vCPUs (AMD EPYC).", "B3LYP relaxation, 2 runs (spin-polarised, 6 steps): 5.1 min (5 atoms, 6×6×6 k-mesh) and 11 min (10 atoms, 108 k-points) on 16 vCPUs (AMD EPYC).", "Together these used 6.7 vCPU-hours."]}}